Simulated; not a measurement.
{"formula": "Nb2RuPd6", "space_group": "C2/m", "property": "electric field gradients and quadrupole couplings", "method": {"name": "r²SCAN", "program": "our DFT code", "known_error": "In our tests on 74 crystals, 83 quadrupole couplings of various elements lay typically 10% from the measured ones, and within 25% four times in five, though small ones can be far off."}, "notes": ["The gradients are for atoms at rest. Vzz is the tensor's principal value of largest size. A coupling is the size of eQVzz/h, for the isotope's tabulated quadrupole moment Q (Stone, IAEA, INDC(NDS)-0833, 2021). A site's number counts its element's sites in the structure's order."], "caution": "Some of these results are doubtful; see the notes after them.", "structure": {"cell": {"a": 12.023, "b": 3.841, "c": 6.263, "beta": 108.72}, "sites": [["Nb", "4i", 0.4429, 0, 0.6919], ["Ru", "2a", 0, 0, 0], ["Pd", "4i", 0.1057, 0, 0.662], ["Pd", "4i", 0.2204, 0, 0.335], ["Pd", "4i", 0.3342, 0, 1]], "relaxed_in": "r²SCAN", "starting_structure": "a calculated one from the Alexandria database"}, "values": {"sites": {"Nb": {"Vzz_1e21_V_per_m2": 1.18, "asymmetry": 0.76, "Vzz_axis": "along c", "isotope": "93Nb", "quadrupole_coupling_size_MHz": 9.1, "highest_NQR_line_MHz": 1.44}, "Ru": {"Vzz_1e21_V_per_m2": -8.06, "asymmetry": 0.13, "isotope": "101Ru", "quadrupole_coupling_size_MHz": 89.6, "highest_NQR_line_MHz": 26.8}, "Pd1": {"Vzz_1e21_V_per_m2": -5.9, "asymmetry": 0.98, "isotope": "105Pd", "quadrupole_coupling_size_MHz": 94.1, "highest_NQR_line_MHz": 25.0}, "Pd2": {"Vzz_1e21_V_per_m2": -4.49, "asymmetry": 0.4, "isotope": "105Pd", "quadrupole_coupling_size_MHz": 71.6, "highest_NQR_line_MHz": 20.9}, "Pd3": {"Vzz_1e21_V_per_m2": -3.61, "asymmetry": 0.76, "isotope": "105Pd", "quadrupole_coupling_size_MHz": 57.7, "highest_NQR_line_MHz": 15.9}}}, "ground_state": {"method": "r²SCAN", "program": "our DFT code", "energy_above_hull_meV_per_atom": 76, "magnetic_order": "none"}, "notes_on_the_results": {"notes": ["By Löwdin's projections, Nb's d orbitals hold 4.07 electrons, and dxy + dx²−y² − (dxz + dyz)/2 − dz² is −0.02, with z along the axis of Vzz. These counts move charge from anions to cations, so they compare only between sites with like neighbours, and to about 0.03 electron. A positive imbalance makes Vzz more positive, but uneven p orbitals, which aren't counted, often outweigh it.", "The gradient at Pd1, Pd2 and Pd3 is what is left of large parts that cancel. In our repeats of gradients over 0.3 × 10²¹ V/m² that passed our other checks, our DFT code's and VASP's sizes differed by over a quarter at 3 of 36 sites of Pd and 12 of 55 of Pt.", "At Ru, Pd1, Pd2 and Pd3, a coarser mesh of k-points may change the gradient by up to a quarter, or by 0.04 × 10²¹ V/m² where it is small.", "Where the asymmetry is near 1, Vzz's sign and axis say little."]}, "run_times": {"this_property": ["Our DFT code, r²SCAN single point with electric field gradients, 2 runs (9 atoms): 18 s (1,470 k-points) and 78 s (3,087 k-points) on 16 vCPUs.", "Our DFT code, r²SCAN single point (9 atoms, 800 k-points): 38 s on 16 vCPUs (Intel Xeon).", "Together these used 36 vCPU-minutes."]}}